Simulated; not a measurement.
{"formula": "HfFeIrAl", "space_group": "F-43m", "property": "Bader charges", "method": {"name": "r²SCAN, with Bader's analysis of the density", "program": "our DFT code", "known_error": "In our tests on over 100 crystals, our DFT code's and VASP's mean charges of an element differed by 0.01 e in the median, and by about 0.3 e at most, in perchlorates, where our DFT code's match a calculation with all the electrons."}, "notes": ["A Bader charge is not an oxidation state: in a salt it's usually smaller, and in an alloy it also counts how the atoms share the space.", "Our own script averages the atoms' charges, and gives any maximum of the density on a bond between two like atoms of a non-metal or metalloid to those atoms.", "The values leave out spin–orbit coupling.", "The remaining notes are on the crystal's structure and ground state.", "r²SCAN puts the magnetic metals Cr, Fe and Co too low in energy beside many of their compounds, so one that has been made can seem unstable, most of all where that element is among its competing phases.", "In an intermetallic compound, boride, carbide or silicide of a transition metal, the gap in r²SCAN can be too wide as well as too narrow."], "structure": {"cell": {"a": 6.146}, "sites": [["Hf", "4a", 0, 0, 0], ["Fe", "4c", 0.25, 0.25, 0.25], ["Ir", "4d", 0.75, 0.75, 0.75], ["Al", "4b", 0.5, 0.5, 0.5]], "relaxed_in": "r²SCAN", "starting_structure": "a calculated one from the Open Quantum Materials Database"}, "values": {"mean_charges_e": {"Hf": 1.65, "Fe": -0.63, "Ir": -2.89, "Al": 1.87}, "mean_basin_volumes_Å3": {"Hf": 11.7, "Fe": 14.5, "Ir": 25.7, "Al": 6.1}}, "ground_state": {"method": "r²SCAN", "program": "our DFT code", "energy_above_hull_meV_per_atom": 50, "magnetic_order": "none"}, "run_times": {"this_property": ["Our DFT code, r²SCAN single point with Bader charges (4 atoms, 9×9×9 k-mesh): 7 s on 4 vCPUs (AMD EPYC)."]}}